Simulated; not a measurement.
{"formula": "FeNbO4", "space_group": "C2/m", "property": "band gap", "method": {"name": "HSE06, without phonons or spin–orbit coupling", "program": "dft", "known_error": "In our tests on 44 magnetic insulators of 3d metals, HSE06 missed the measured gap, mostly an edge of absorption, by 0.7 eV on average, and was usually too wide."}, "notes": ["Whether the gap is direct is judged in the zone of the magnetic cell, which is twice as large as the crystal's primitive cell and folds its bands.", "Excitations within a partly filled d shell can absorb light far below this gap.", "The remaining notes are on the crystal's structure and ground state.", "r²SCAN+U can choose the wrong magnetic order, or give one to a crystal that really has none."], "structure": {"cell": {"a": 12.549, "b": 3.838, "c": 6.694, "beta": 107.54}, "sites": [["Fe", "4i", 0.1985, 0, 0.3103], ["Nb", "4i", 0.1032, 0, 0.7279], ["O", "4i", 0.054, 0, 0.3657], ["O", "4i", 0.137, 0, 0.0091], ["O", "4i", 0.2568, 0, 0.6472], ["O", "4i", 0.3651, 0, 0.2988]], "relaxed_in": "r²SCAN+U (U = 2.5 eV on Fe)", "starting_structure": "a calculated one from the Materials Project"}, "values": {"band_gap_eV": 3.69, "gap_type": "indirect", "least_direct_gap_eV": 3.84, "sizes_of_the_largest_moments_within_atomic_spheres_μB": {"Fe": 3.98}}, "measured": ["Measured on FeNbO4 (phase not stated): band gap 2.05 eV (indirect, photoelectrolysis quantum efficiency).", "Measured on NbFeO4 (alloy, Pbcn): band gap 2.08 eV (photoelectrochemical spectral response).", "Measured on FeNbO4 (phase not stated): optical gap 2.05 eV (indirect, photoelectrolysis quantum efficiency)."], "ground_state": {"method": "r²SCAN+U", "program": "dft", "energy_above_hull_meV_per_atom": 0, "band_gap_eV": 2.71, "magnetic_order": "antiferromagnetic"}, "run_times": {"this_property": ["HSE06 single point with band energies (24 atoms, 24 k-points, bands at 4 k-points, spin-polarised): 5.1 min on 16 vCPUs (AMD EPYC)."]}}